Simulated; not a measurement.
{"formula": "TiTe2", "space_group": "P-3m1", "property": "Bader charges", "method": {"name": "r²SCAN+rVV10, with Bader's analysis of the density", "program": "our DFT code", "known_error": "In our tests on over 100 crystals, our DFT code's and VASP's mean charges of an element differed by 0.01 e in the median, and by about 0.3 e at most, in perchlorates, where our DFT code's match a calculation with all the electrons."}, "notes": ["A Bader charge is not an oxidation state: in a salt it's usually smaller, and in an alloy it also counts how the atoms share the space.", "Our own script averages the atoms' charges, and gives any maximum of the density on a bond between two like atoms of a non-metal or metalloid to those atoms.", "Electrons between the atoms, as in an electride, count as an atom's unless the density has a maximum there.", "The values leave out spin–orbit coupling."], "caution": "The crystal's structure or ground state is in some doubt; see the notes after the results.", "values": {"mean_charges_e": {"Ti": 1.48, "Te": -0.74}, "mean_basin_volumes_Å3": {"Ti": 10.9, "Te": 35.5}}, "structure": {"cell": {"a": 3.78, "c": 6.622}, "sites": [["Ti", "1a", 0, 0, 0], ["Te", "2d", "1/3", "2/3", 0.2564]], "relaxed_in": "r²SCAN+rVV10", "starting_structure": "a measured one from the Crystallography Open Database"}, "ground_state": {"method": "r²SCAN+rVV10", "program": "our DFT code", "energy_above_hull_meV_per_atom": 0, "magnetic_order": "none"}, "notes_on_the_results": {"notes": ["The remaining notes are on the crystal's structure and ground state.", "Only estimates put some other structures of this formula higher, so one may still be lower. They rest on stored DFT results in our DFT code's r²SCAN, shifted by a fit to the scale of our DFT code's r²SCAN+rVV10. Only the shift depends on structures that a learned potential relaxed."]}, "run_times": {"this_property": ["Our DFT code, r²SCAN+rVV10 single point with Bader charges (3 atoms, 3,000 k-points): 14 s on 4 vCPUs (AMD EPYC)."]}}